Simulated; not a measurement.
{"formula": "LaZn2", "space_group": "P6/mmm", "property": "plasma frequency and Fermi velocity", "method": {"name": "r²SCAN", "program": "The DFT code and BoltzTraP2 26.3.1", "known_error": "In our tests on 28 metals, its plasma frequencies missed the measured ones by 13% in the median and were mostly too high, most of all in the magnets Fe and FeSn, at 1.7 and 2.6 times the measured."}, "notes": ["BoltzTraP2 interpolated the bands from 240 irreducible k-points. The sums over the Fermi surface are at 300 K, without spin–orbit coupling. The plasma frequency is Drude's, unscreened. All electrons are taken to have one mean free path λ, which isn't calculated. Correlations that make electrons heavier are left out.", "These are the figures of the magnetic order that is given, and can change much with that order."], "caution": "The crystal's structure or ground state is in some doubt; see the notes after the results.", "values": {"plasma_frequency_eV": 4.29, "rms_fermi_velocity_1e5_m_per_s": 4.18, "resistivity_times_mean_free_path_1e-16_ohm_m2": 12.3, "lowest_plasma_frequency_eV": 4.04, "highest_plasma_frequency_eV": 4.75, "resistivity_times_mean_free_path_along_best_axis_1e-16_ohm_m2": 9.81, "resistivity_times_mean_free_path_along_worst_axis_1e-16_ohm_m2": 14.1, "spin_polarisation_of_current_percent": 9}, "structure": {"cell": {"a": 4.591, "c": 3.757}, "sites": [["La", "1a", 0, 0, 0], ["Zn", "2d", "1/3", "2/3", 0.5]], "relaxed_in": "r²SCAN", "starting_structure": "a calculated one from the Alexandria database"}, "ground_state": {"method": "r²SCAN", "program": "dft", "energy_above_hull_meV_per_atom": 28, "magnetic_order": "ferromagnetic"}, "notes_on_the_results": {"notes": ["The plasma frequency is 4.04 eV in the ab plane and 4.75 along c, with a root mean square of 4.29.", "The resistivity times λ is 14.1 × 10⁻¹⁶ Ω m² in the ab plane and 9.81 along c, with a harmonic mean of 12.3.", "The mean plasma frequency is 3.17 eV for the majority spin and 2.89 eV for the minority spin, which add in squares. In these sums the two spins have 0.58 and 0.35 states per eV and atom, with root-mean-square velocities of 3.91 and 4.60 × 10⁵ m/s. With one relaxation time, the current's spin polarisation is 9%, in favour of the majority spin.", "The remaining notes are on the crystal's structure and ground state.", "The crystal lies 28 meV per atom above another structure of this formula, one from the Materials Project in space group Imma.", "DFT often gives a metal weak moments that the real one lacks, so this one's may not be real."]}, "run_times": {"this_property": ["r²SCAN single point with band energies, 2 runs (3 atoms, 4,050 k-points, spin-polarised): 23 s (bands at 98 k-points) and 23 s (bands at 240 k-points) on 4 vCPUs (AMD EPYC).", "r²SCAN single point with band energies (3 atoms, 4,050 k-points, bands at 320 k-points, spin-polarised): 10 s on 16 vCPUs (AMD EPYC).", "BoltzTraP2, band interpolation and Boltzmann transport, 2 runs (3 atoms, 8 bands): 12 s (98 irreducible k-points) and 12 s (240 irreducible k-points) on 4 vCPUs (AMD EPYC).", "Together these used 7.3 vCPU-minutes."]}}